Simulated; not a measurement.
{"formula": "Y3Mg3CuGa2", "space_group": "P-62m", "property": "relaxed structure and formation energy", "method": {"name": "r²SCAN", "program": "dft", "known_error": "On alloys and other crystals with few anions or none in our tests, it missed measured formation enthalpies by 0.05 eV per atom and volumes by 1.5% on average. Its competing phases and elements may have used one too. Put on one zero, their energies agreed within 0.13 meV per atom in nine of ten, but about one magnetic run in fifty ended in another state."}, "notes": ["A learned potential took the relaxation's first steps, and DFT finished it. No distortion of lower symmetry was looked for, except any that an order of spins or orbitals brings, so the crystal may be unstable against one.", "The hull is built from a list of measured and predicted phases of these elements, in the same method. Most of those were relaxed by a learned potential and then loosely by DFT, which in a few left the potential's cell as it was.", "In our tests the cohesive energies of 22 transition metals missed by 0.4 eV per atom on average, and a compound carries its elements' errors in proportion.", "The states at the Fermi level are averaged over about 0.1 eV.", "The formation energy is relative to hcp Y (ferromagnetic in r²SCAN, unlike the real metal; the moments lower that metal by about 40 meV per Y atom), hcp Mg, fcc Cu and α-Ga.", "Our list of phases has no other structure of this formula, so none was compared."], "values": {"formation_energy_eV_per_atom": -0.483, "energy_above_hull_meV_per_atom": 0, "cohesive_energy_eV_per_atom": 3.49, "band_gap_eV": 0.0, "states_at_fermi_level_per_eV_per_atom": 0.4, "unenhanced_sommerfeld_coefficient_mJ_per_K2_per_mol_of_atoms": 0.94, "density_g_per_cm3": 4.54, "volume_Å3_per_atom": 22.07, "magnetic_order": "none", "dimensions_of_bonding": 3, "is_polar": false, "nearest_neighbours_Å": {"Mg–Cu": 2.78, "Mg–Ga": 2.83, "Y–Cu": 3.03}, "neighbours": {"Y": "1 Cu at 3.03 Å, 4 Ga at 3.08 Å and 6 Mg (2 at 3.31 and 4 at 3.40 Å)", "Mg": "2 Cu at 2.78 Å, 2 Ga at 2.83 Å, 2 Mg at 3.04 Å and 6 Y (2 at 3.31 and 4 at 3.40 Å)", "Cu": "6 Mg at 2.78 Å and 3 Y at 3.03 Å", "Ga": "3 Mg at 2.83 Å and 6 Y at 3.08 Å"}, "shortest_distances_of_other_pairs_Å": {"Y–Y": 3.81}, "lowest_mixture_of_other_formulas": [{"formula": "YMgGa", "space_group": "P-62m", "share_of_atoms": 0.667, "formation_energy_eV_per_atom": -0.58, "structure_is_from": "the Materials Project"}, {"formula": "Y2MgCu2", "space_group": "P4/mbm", "share_of_atoms": 0.212, "formation_energy_eV_per_atom": -0.232, "structure_is_from": "the Materials Project"}, {"formula": "Y5Mg13Cu5", "space_group": "Cmcm", "share_of_atoms": 0.122, "formation_energy_eV_per_atom": -0.157, "structure_is_from": "the Materials Project"}], "energy_above_that_mixture_meV_per_atom": -28}, "structure": {"cell": {"a": 7.3, "c": 4.304}, "sites": [["Y", "3f", 0.4147, 0, 0], ["Mg", "3g", 0.7593, 0, 0.5], ["Cu", "1a", 0, 0, 0], ["Ga", "2d", "1/3", "2/3", 0.5]], "relaxed_in": "r²SCAN", "before_relaxation": {"source": "a calculated one from the Open Quantum Materials Database", "space_group": "P-62m", "cell": {"a": 7.36, "c": 4.245}, "sites": [["Y", "3f", 0.4135, 0, 0], ["Mg", "3g", 0.7585, 0, 0.5], ["Cu", "1a", 0, 0, 0], ["Ga", "2d", "1/3", "2/3", 0.5]]}}, "notes_on_the_results": {"notes": ["The relaxed crystal is itself among the listed phases, one from OQMD.", "No lower state came from starting with parallel or opposed spins."]}, "run_times": {"relaxation_and_ground_state": ["The learned potential PET-MAD, first guess at the structure, which DFT may not use (9 atoms): 12 s on 4 vCPUs (Intel Xeon).", "r²SCAN single point, 9 runs: from 10 s (9 atoms, 200 k-points, light settings) to 45 s (9 atoms, 200 k-points, spin-polarised, light settings) on 4 vCPUs (AMD EPYC), summing to 3.7 min.", "r²SCAN single point, 3 runs (18 atoms, 144 k-points, spin-polarised, light settings): 32 to 35 s each on 16 vCPUs (AMD EPYC), summing to 99 s.", "r²SCAN relaxation (9 atoms, 225 k-points, 4 steps): 18 s on 4 vCPUs (AMD EPYC).", "r²SCAN relaxation (9 atoms, 588 k-points, 4 steps): 16 s on 16 vCPUs (AMD EPYC).", "r²SCAN single point with band energies (9 atoms, 324 k-points, bands at 116 k-points): 13 s on 16 vCPUs (AMD EPYC).", "Together these used 51 vCPU-minutes."]}}